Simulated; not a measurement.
{"material": "amorphous Hf₀.₈Sc₀.₂O₁.₉ on GaN", "family": "amorphous insulators on GaN and silicon carbide", "design": {"channel": "GaN", "host": "Hf", "guest": "Sc", "share": 0.2, "nitrogen": 0}, "what": "one cell of amorphous Hf₀.₈Sc₀.₂O₁.₉", "formula": "Hf24Sc6O57", "method": "Quenched from the melt with the learned potential PET-MAD, which also gave the vibrations, and relaxed with its cell in r²SCAN (our DFT code). The gap with vibrations is from one snapshot, so its difference from the gap at rest is noisy. A gap is at Γ. It passes over one filled level for every 20 anions, and up to as many empty ones that are spread over fewer than ten atoms. The optical permittivity is from r²SCAN in VASP.", "check_against_measurements": {"summary": "Barriers for holes were compared with 18 photoemission values from three groups, mostly of simple oxides on GaN. A change of insulator within one group's values was 0.63 eV off, against 1.03 eV for predicting no change, but among the metal oxides alone it was hardly better than predicting no change. Barriers for electrons failed the same check (1.6 eV off, no better than no change), and oxynitrides, the interface's own dipole and the other properties are unchecked.", "properties": {"barrier for holes": {"bar": "missed, with an error in a change of 0.63 eV, where 0.5 was allowed and predicting no change gives 1.03", "least_change_taken_as_resolved": "0.65 eV"}}, "failed": {"barrier for electrons": "an error in a change of 1.63 eV, against a bar of 0.50 and 1.60 for predicting no change"}}, "known_limit": "Against 12 measured cases on GaN and SiC, ten of this method's conduction edges were within about 0.8 eV, as often high as low. MgO's was about 3 eV too low, and that of an oxide of Al and Ti 1.5 eV too high. So a change in the barrier for electrons between insulators was no better than predicting none.", "caveats": ["By our own rule, a cell is partly crystallised if its cations' strongest Bragg peak is over half a perfect crystal's. Glassy ones have 0.15 to 0.4 of it, and some lie between.", "The hybrid's gaps of these glasses can miss those of real films by about 2 eV either way. Silica's is 9.9 eV against a measured 8.9 (Afanas'ev and Stesmans, 2000), and MgO's barriers on GaN are 2.3 eV for holes and 0.1 for electrons, against a measured 1.2 and 2.8 (Supardan and colleagues, 2019)."], "quench_ps": 14.1, "partly_crystallised": false, "density_g_cm3": 7.288, "optical_permittivity_zz": 3.754, "gap_ev": {"r2scan": 4.655, "hse06": 5.79, "dielectric_dependent_pbe0": 6.706, "dielectric_dependent_pbe0_with_vibrations": 6.6}, "cations": {"Hf": {"anions_around": 6.042, "median_bond_angstrom": 2.07}, "Sc": {"anions_around": 5.833, "median_bond_angstrom": 2.087}}, "largest_force_left_ev_angstrom": 0.031, "structure_from_learned_potential": {"lattice_angstrom": [[10.756, 0.0, 0.0], [0.0, 10.756, 0.0], [0.0, 0.0, 10.756]], "sites_fractional": [["Hf", 0.794, 0.5848, 0.4835], ["O", 0.9536, 0.4629, 0.4954], ["O", 0.3926, 0.3074, 0.8966], ["Hf", 0.5254, 0.9435, 0.7486], ["O", 0.9567, 0.4987, 0.7923], ["O", 0.2493, 0.3397, 0.1145], ["O", 0.1492, 0.7061, 0.7096], ["O", 0.3546, 0.1143, 0.0951], ["Hf", 0.1891, 0.9862, 0.3413], ["O", 0.1918, 0.5792, 0.5038], ["O", 0.7229, 0.4386, 0.3816], ["Sc", 0.2832, 0.7328, 0.5642], ["Hf", 0.6336, 0.4109, 0.2137], ["O", 0.1406, 0.0023, 0.0237], ["Sc", 0.6019, 0.6875, 0.9929], ["O", 0.3603, 0.8596, 0.7071], ["O", 0.4668, 0.5841, 0.8962], ["Hf", 0.7964, 0.2236, 0.0443], ["Hf", 0.7438, 0.8456, 0.2578], ["O", 0.3231, 0.5938, 0.1484], ["Hf", 0.3568, 0.4873, 0.4618], ["Hf", 0.3642, 0.254, 0.2543], ["O", 0.9686, 0.1973, 0.1209], ["O", 0.6492, 0.1952, 0.5261], ["O", 0.942, 0.2464, 0.3832], ["Hf", 0.985, 0.1589, 0.7841], ["O", 0.3289, 0.2034, 0.6846], ["O", 0.2545, 0.9016, 0.4921], ["O", 0.7598, 0.432, 0.6333], ["Hf", 0.7617, 0.7626, 0.7192], ["O", 0.1134, 0.0124, 0.7422], ["O", 0.7006, 0.6082, 0.8299], ["Hf", 0.5791, 0.0212, 0.4372], ["O", 0.2383, 0.5009, 0.8923], ["O", 0.6362, 0.8397, 0.8613], ["Sc", 0.0608, 0.8892, 0.8759], ["O", 0.0137, 0.963, 0.3255], ["Hf", 0.3154, 0.9204, 0.0426], ["O", 0.6632, 0.1, 0.0107], ["O", 0.1176, 0.238, 0.8882], ["O", 0.2168, 0.7978, 0.9408], ["Hf", 0.8017, 0.305, 0.5047], ["Hf", 0.8955, 0.0975, 0.2787], ["O", 0.6683, 0.9006, 0.6269], ["O", 0.7576, 0.0107, 0.3747], ["Hf", 0.0941, 0.2915, 0.4868], ["O", 0.8889, 0.8129, 0.8484], ["O", 0.4128, 0.0012, 0.9013], ["Hf", 0.1482, 0.1824, 0.0717], ["O", 0.7385, 0.4032, 0.0302], ["O", 0.7344, 0.7796, 0.0853], ["O", 0.7397, 0.243, 0.2229], ["O", 0.5758, 0.1215, 0.7921], ["O", 0.5683, 0.8625, 0.3203], ["O", 0.8476, 0.2617, 0.8619], ["O", 0.574, 0.5871, 0.1615], ["O", 0.3822, 0.6077, 0.6659], ["Sc", 0.2914, 0.6698, 0.83], ["Hf", 0.5181, 0.2381, 0.6609], ["O", 0.9171, 0.0365, 0.9007], ["O", 0.4728, 0.4078, 0.5858], ["Hf", 0.7908, 0.4355, 0.8288], ["Hf", 0.0476, 0.56, 0.6414], ["O", 0.8315, 0.9828, 0.1451], ["O", 0.8984, 0.6831, 0.6104], ["Hf", 0.2675, 0.0294, 0.6344], ["Hf", 0.3657, 0.4617, 0.0263], ["O", 0.2498, 0.3451, 0.3944], ["O", 0.4653, 0.8013, 0.0642], ["Hf", 0.4896, 0.1646, 0.9676], ["O", 0.937, 0.2201, 0.6154], ["O", 0.1661, 0.1183, 0.5005], ["O", 0.1408, 0.3826, 0.6435], ["O", 0.6503, 0.6467, 0.5951], ["O", 0.4984, 0.3149, 0.111], ["Sc", 0.2407, 0.3385, 0.7941], ["O", 0.8098, 0.7061, 0.3497], ["O", 0.4686, 0.4044, 0.3229], ["O", 0.4581, 0.1181, 0.3412], ["Hf", 0.4275, 0.7155, 0.2323], ["Sc", 0.777, 0.9284, 0.9716], ["Hf", 0.5482, 0.536, 0.7149], ["O", 0.2928, 0.8693, 0.2297], ["O", 0.1892, 0.1516, 0.258], ["O", 0.4026, 0.6616, 0.4111], ["O", 0.4652, 0.0441, 0.5883], ["O", 0.6008, 0.3676, 0.7856]]}, "structure_after_r2scan": {"lattice_angstrom": [[10.626, 0.184, 0.19], [0.184, 10.791, -0.198], [0.19, -0.198, 10.869]], "sites_fractional": [["Hf", 0.7984, 0.5876, 0.4807], ["O", 0.9576, 0.4604, 0.4987], ["O", 0.3858, 0.2982, 0.8927], ["Hf", 0.532, 0.9407, 0.7478], ["O", 0.957, 0.494, 0.7916], ["O", 0.2421, 0.3442, 0.1115], ["O", 0.1452, 0.7121, 0.7226], ["O", 0.3513, 0.1183, 0.0958], ["Hf", 0.1911, 0.998, 0.3442], ["O", 0.192, 0.5877, 0.5114], ["O", 0.7269, 0.4394, 0.383], ["Sc", 0.2862, 0.7393, 0.5681], ["Hf", 0.6346, 0.4112, 0.216], ["O", 0.1463, 0.0076, 0.0105], ["Sc", 0.6035, 0.6834, 0.9957], ["O", 0.3614, 0.8681, 0.7022], ["O", 0.4648, 0.5786, 0.8973], ["Hf", 0.7991, 0.2175, 0.0366], ["Hf", 0.7481, 0.843, 0.2566], ["O", 0.3241, 0.5913, 0.1514], ["Hf", 0.3569, 0.4869, 0.468], ["Hf", 0.3548, 0.2634, 0.2489], ["O", 0.9661, 0.1951, 0.1196], ["O", 0.6447, 0.1993, 0.5246], ["O", 0.9355, 0.242, 0.3857], ["Hf", 0.9818, 0.1509, 0.7792], ["O", 0.3261, 0.1999, 0.6859], ["O", 0.2556, 0.9013, 0.4871], ["O", 0.7529, 0.44, 0.6369], ["Hf", 0.7691, 0.757, 0.7285], ["O", 0.1137, 0.0067, 0.7352], ["O", 0.6999, 0.6044, 0.8323], ["Hf", 0.5702, 0.0342, 0.4221], ["O", 0.2332, 0.5001, 0.8936], ["O", 0.6344, 0.8354, 0.8673], ["Sc", 0.0704, 0.8825, 0.8688], ["O", 0.0173, 0.9683, 0.3251], ["Hf", 0.3182, 0.9195, 0.0444], ["O", 0.6637, 0.0966, 0.0108], ["O", 0.1057, 0.2368, 0.8856], ["O", 0.2234, 0.795, 0.9459], ["Hf", 0.796, 0.3066, 0.5091], ["Hf", 0.8954, 0.0969, 0.2721], ["O", 0.6923, 0.8992, 0.6469], ["O", 0.7537, 0.014, 0.366], ["Hf", 0.0887, 0.2966, 0.4846], ["O", 0.8963, 0.8089, 0.8529], ["O", 0.4245, 0.9933, 0.9091], ["Hf", 0.1482, 0.1848, 0.067], ["O", 0.7415, 0.4011, 0.031], ["O", 0.7337, 0.7764, 0.0858], ["O", 0.7335, 0.2406, 0.216], ["O", 0.5742, 0.1181, 0.7911], ["O", 0.5674, 0.8666, 0.3189], ["O", 0.8363, 0.2554, 0.8546], ["O", 0.5777, 0.5898, 0.1686], ["O", 0.3885, 0.6137, 0.6655], ["Sc", 0.2922, 0.6617, 0.8322], ["Hf", 0.5143, 0.2377, 0.6688], ["O", 0.9124, 0.0387, 0.9019], ["O", 0.4694, 0.4039, 0.5904], ["Hf", 0.7913, 0.4325, 0.832], ["Hf", 0.0502, 0.5641, 0.6454], ["O", 0.8401, 0.9726, 0.143], ["O", 0.9046, 0.683, 0.6057], ["Hf", 0.2713, 0.0292, 0.6287], ["Hf", 0.3627, 0.4597, 0.0224], ["O", 0.2452, 0.355, 0.3923], ["O", 0.4644, 0.7948, 0.0683], ["Hf", 0.4895, 0.162, 0.9679], ["O", 0.9369, 0.2276, 0.618], ["O", 0.1715, 0.125, 0.5009], ["O", 0.1508, 0.3868, 0.6377], ["O", 0.6535, 0.6509, 0.5989], ["O", 0.4949, 0.3211, 0.1059], ["Sc", 0.2297, 0.3379, 0.7954], ["O", 0.8119, 0.7052, 0.3494], ["O", 0.4697, 0.4018, 0.3248], ["O", 0.4404, 0.1237, 0.3375], ["Hf", 0.4246, 0.714, 0.2352], ["Sc", 0.7772, 0.9234, 0.9747], ["Hf", 0.5553, 0.5326, 0.7112], ["O", 0.2923, 0.8747, 0.229], ["O", 0.1792, 0.1603, 0.2563], ["O", 0.4018, 0.6579, 0.4123], ["O", 0.4742, 0.0375, 0.584], ["O", 0.6002, 0.365, 0.786]]}, "run_times": ["r²SCAN and HSE06 on the channel's crystal in our DFT code (4 atoms): 11 s on 16 vCPUs (Intel Xeon).", "melt, quench and vibrations of the glass with PET-MAD, 6 runs (87 atoms): 2,039 to 2,196 s each on 4 vCPUs (AMD EPYC).", "r²SCAN relaxation of the glass in our DFT code, 6 runs (87 atoms): 123 to 295 s each on 16 vCPUs (AMD EPYC, Intel Xeon).", "levels of the glass in our DFT code, once with HSE06 and twice with dielectric-dependent PBE0, 6 runs (87 atoms): 292 to 955 s each on 16 vCPUs (AMD EPYC, Intel Xeon).", "melt and quench of the insulator on the channel with PET-MAD, 10 runs (293 atoms): 838 to 5,181 s each on 16 vCPUs (AMD EPYC, Intel Xeon).", "r²SCAN relaxation of the stack in our DFT code, 10 runs (383 atoms): 419 to 1,387 s each on 16 vCPUs (AMD EPYC, Intel Xeon)."]}